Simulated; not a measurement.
{"material": "amorphous Ti₀.₆Ta₀.₄O₁.₈₉N₀.₂₁ on GaN", "family": "amorphous insulators on GaN and silicon carbide", "design": {"channel": "GaN", "host": "Ti", "guest": "Ta", "share": 0.4, "nitrogen": 0.1}, "what": "one cell of amorphous Ti₀.₆Ta₀.₄O₁.₈₉N₀.₂₁", "formula": "Ta13Ti20N7O62", "method": "Quenched from the melt with the learned potential PET-MAD, which also gave the vibrations, and relaxed with its cell in r²SCAN (our DFT code). The gap with vibrations is from one snapshot, so its difference from the gap at rest is noisy. A gap is at Γ. It passes over one filled level for every 20 anions, and up to as many empty ones that are spread over fewer than ten atoms. The optical permittivity is from r²SCAN in VASP.", "check_against_measurements": {"summary": "Barriers for holes were compared with 18 photoemission values from three groups, mostly of simple oxides on GaN. A change of insulator within one group's values was 0.63 eV off, against 1.03 eV for predicting no change, but among the metal oxides alone it was hardly better than predicting no change. Barriers for electrons failed the same check (1.6 eV off, no better than no change), and oxynitrides, the interface's own dipole and the other properties are unchecked.", "properties": {"barrier for holes": {"bar": "missed, with an error in a change of 0.63 eV, where 0.5 was allowed and predicting no change gives 1.03", "least_change_taken_as_resolved": "0.65 eV"}}, "failed": {"barrier for electrons": "an error in a change of 1.63 eV, against a bar of 0.50 and 1.60 for predicting no change"}}, "known_limit": "Against 12 measured cases on GaN and SiC, ten of this method's conduction edges were within about 0.8 eV, as often high as low. MgO's was about 3 eV too low, and that of an oxide of Al and Ti 1.5 eV too high. So a change in the barrier for electrons between insulators was no better than predicting none.", "caveats": ["By our own rule, a cell is partly crystallised if its cations' strongest Bragg peak is over half a perfect crystal's. Glassy ones have 0.15 to 0.4 of it, and some lie between.", "The hybrid's gaps of these glasses can miss those of real films by about 2 eV either way. Silica's is 9.9 eV against a measured 8.9 (Afanas'ev and Stesmans, 2000), and MgO's barriers on GaN are 2.3 eV for holes and 0.1 for electrons, against a measured 1.2 and 2.8 (Supardan and colleagues, 2019)."], "quench_ps": 14.4, "partly_crystallised": false, "density_g_cm3": 4.909, "optical_permittivity_zz": 4.758, "gap_ev": {"r2scan": 2.904, "hse06": 3.917, "dielectric_dependent_pbe0": 4.343, "dielectric_dependent_pbe0_with_vibrations": 3.986}, "cations": {"Ta": {"anions_around": 5.538, "median_bond_angstrom": 1.959}, "Ti": {"anions_around": 5.05, "median_bond_angstrom": 1.89}}, "largest_force_left_ev_angstrom": 0.055, "structure_from_learned_potential": {"lattice_angstrom": [[11.459, 0.0, 0.0], [0.0, 11.459, 0.0], [0.0, 0.0, 11.459]], "sites_fractional": [["O", 0.3948, 0.3665, 0.4288], ["Ta", 0.7607, 0.293, 0.4093], ["Ti", 0.4119, 0.1774, 0.7549], ["Ta", 0.5202, 0.5142, 0.4323], ["O", 0.4226, 0.168, 0.5942], ["O", 0.6243, 0.3776, 0.4516], ["O", 0.9603, 0.0438, 0.301], ["Ta", 0.7899, 0.6202, 0.5751], ["Ta", 0.8918, 0.1879, 0.9422], ["Ti", 0.8188, 0.9716, 0.335], ["O", 0.9425, 0.681, 0.1219], ["O", 0.0746, 0.8745, 0.1882], ["Ti", 0.9935, 0.7543, 0.2505], ["Ti", 0.1316, 0.0927, 0.8695], ["O", 0.5675, 0.3973, 0.0103], ["O", 0.4783, 0.672, 0.3606], ["O", 0.0669, 0.2217, 0.1911], ["O", 0.591, 0.1829, 0.7642], ["Ti", 0.2484, 0.3492, 0.8451], ["O", 0.058, 0.6634, 0.3787], ["Ti", 0.4274, 0.3263, 0.2738], ["Ta", 0.945, 0.2577, 0.59], ["O", 0.4326, 0.0374, 0.8188], ["O", 0.7252, 0.9527, 0.4624], ["N", 0.5184, 0.4688, 0.2623], ["O", 0.6806, 0.972, 0.7029], ["O", 0.9978, 0.3831, 0.6841], ["O", 0.2968, 0.3519, 0.1908], ["O", 0.2025, 0.2757, 0.5026], ["Ti", 0.0933, 0.9832, 0.5987], ["N", 0.9383, 0.3145, 0.4331], ["O", 0.7172, 0.5566, 0.1088], ["Ti", 0.4972, 0.2352, 0.0249], ["N", 0.5565, 0.8798, 0.8979], ["O", 0.3875, 0.8984, 0.0892], ["O", 0.6424, 0.5987, 0.5058], ["O", 0.3098, 0.7589, 0.8824], ["Ti", 0.382, 0.0157, 0.2058], ["O", 0.3999, 0.5425, 0.542], ["O", 1.0, 0.1817, 0.8135], ["N", 0.7799, 0.2587, 0.5934], ["O", 0.1309, 0.4627, 0.839], ["Ti", 0.6788, 0.8689, 0.5867], ["O", 0.373, 0.1566, 0.0917], ["O", 0.8951, 0.5241, 0.9168], ["O", 0.7697, 0.7349, 0.9342], ["Ta", 0.9728, 0.5245, 0.774], ["O", 0.5606, 0.2635, 0.1842], ["O", 0.365, 0.9132, 0.3325], ["Ta", 0.4105, 0.7968, 0.434], ["O", 0.2679, 0.7472, 0.4923], ["N", 0.0018, 0.4554, 0.2385], ["Ti", 0.0012, 0.4751, 0.3905], ["O", 0.4159, 0.2931, 0.8806], ["O", 0.2452, 0.9973, 0.9347], ["O", 0.6642, 0.7271, 0.6996], ["O", 0.5171, 0.8502, 0.5421], ["O", 0.2991, 0.379, 0.6907], ["O", 0.0602, 0.8357, 0.5524], ["Ta", 0.6775, 0.1103, 0.1763], ["O", 0.9502, 0.3278, 0.0187], ["O", 0.3343, 0.5009, 0.8882], ["O", 0.8631, 0.5428, 0.4498], ["O", 0.7866, 0.2898, 0.851], ["O", 0.2473, 0.1852, 0.7775], ["Ti", 0.6349, 0.7397, 0.852], ["Ti", 0.6923, 0.3071, 0.7306], ["Ti", 0.8338, 0.6238, 0.0254], ["Ti", 0.2178, 0.2272, 0.1269], ["O", 0.991, 0.0982, 0.5724], ["O", 0.0667, 0.6644, 0.8488], ["Ta", 0.3091, 0.1598, 0.4788], ["O", 0.1133, 0.9832, 0.7519], ["O", 0.1885, 0.2574, 0.9731], ["Ta", 0.2212, 0.6242, 0.8317], ["O", 0.8181, 0.7771, 0.5596], ["Ta", 0.6318, 0.0315, 0.8537], ["O", 0.5797, 0.4212, 0.7498], ["O", 0.9895, 0.6271, 0.6354], ["Ta", 0.3805, 0.9023, 0.9302], ["O", 0.0215, 0.0761, 0.0085], ["O", 0.8115, 0.5191, 0.7074], ["Ti", 0.0542, 0.0336, 0.1746], ["N", 0.5972, 0.1195, 0.0049], ["O", 0.2108, 0.0658, 0.1904], ["O", 0.1471, 0.503, 0.492], ["O", 0.2225, 0.6308, 0.674], ["O", 0.7499, 0.9647, 0.1902], ["O", 0.8754, 0.8198, 0.3218], ["Ti", 0.938, 0.3239, 0.1759], ["O", 0.3746, 0.1617, 0.3286], ["O", 0.8156, 0.1822, 0.1026], ["O", 0.7715, 0.371, 0.2506], ["Ti", 0.2819, 0.4292, 0.5437], ["Ti", 0.502, 0.4674, 0.8793], ["Ta", 0.1171, 0.6828, 0.5335], ["N", 0.7318, 0.1496, 0.3354], ["O", 0.2274, 0.0247, 0.5165], ["O", 0.789, 0.0554, 0.8958], ["O", 0.5324, 0.0312, 0.2187], ["O", 0.5443, 0.6152, 0.8958], ["Ti", 0.6404, 0.4305, 0.1636]]}, "structure_after_r2scan": {"lattice_angstrom": [[11.292, -0.097, 0.164], [-0.097, 11.506, -0.098], [0.164, -0.098, 11.459]], "sites_fractional": [["O", 0.3752, 0.3617, 0.4357], ["Ta", 0.7589, 0.2961, 0.4104], ["Ti", 0.4271, 0.1751, 0.7529], ["Ta", 0.515, 0.5097, 0.4381], ["O", 0.4267, 0.179, 0.5918], ["O", 0.6138, 0.3705, 0.454], ["O", 0.9588, 0.0441, 0.3078], ["Ta", 0.7851, 0.6135, 0.5841], ["Ta", 0.8994, 0.1959, 0.9422], ["Ti", 0.8138, 0.9756, 0.3332], ["O", 0.9467, 0.6786, 0.119], ["O", 0.0693, 0.8768, 0.1838], ["Ti", 0.987, 0.7581, 0.2487], ["Ti", 0.1382, 0.0926, 0.8722], ["O", 0.569, 0.3988, 0.013], ["O", 0.4762, 0.6666, 0.3674], ["O", 0.0664, 0.2207, 0.1926], ["O", 0.6062, 0.1842, 0.7587], ["Ti", 0.2487, 0.3443, 0.846], ["O", 0.045, 0.6729, 0.3824], ["Ti", 0.4226, 0.3213, 0.2779], ["Ta", 0.9696, 0.266, 0.5617], ["O", 0.4431, 0.0336, 0.8109], ["O", 0.7269, 0.9576, 0.4688], ["N", 0.513, 0.4649, 0.2682], ["O", 0.6984, 0.9588, 0.707], ["O", 0.0096, 0.3881, 0.668], ["O", 0.2981, 0.3506, 0.1912], ["O", 0.1754, 0.2764, 0.5143], ["Ti", 0.0914, 0.9878, 0.602], ["N", 0.9439, 0.3163, 0.405], ["O", 0.7144, 0.5625, 0.1155], ["Ti", 0.4974, 0.2351, 0.0241], ["N", 0.5608, 0.8825, 0.8972], ["O", 0.3819, 0.8942, 0.085], ["O", 0.6359, 0.5909, 0.5141], ["O", 0.3108, 0.7549, 0.8704], ["Ti", 0.3764, 0.0068, 0.2061], ["O", 0.3927, 0.5425, 0.5484], ["O", 0.0192, 0.1939, 0.8222], ["N", 0.7979, 0.2686, 0.5837], ["O", 0.1259, 0.4573, 0.8457], ["Ti", 0.6857, 0.8618, 0.5841], ["O", 0.3737, 0.1519, 0.0937], ["O", 0.8846, 0.521, 0.9153], ["O", 0.773, 0.7409, 0.9421], ["Ta", 0.972, 0.5181, 0.7749], ["O", 0.5591, 0.2641, 0.1846], ["O", 0.3689, 0.9037, 0.3325], ["Ta", 0.4107, 0.7939, 0.439], ["O", 0.2636, 0.7474, 0.5027], ["N", 0.0042, 0.4665, 0.2295], ["Ti", 0.9966, 0.4847, 0.3823], ["O", 0.4208, 0.2928, 0.8798], ["O", 0.2532, 0.9983, 0.93], ["O", 0.6793, 0.7158, 0.7044], ["O", 0.5203, 0.8428, 0.5468], ["O", 0.2901, 0.3789, 0.6903], ["O", 0.0547, 0.8386, 0.5595], ["Ta", 0.677, 0.1136, 0.1759], ["O", 0.9542, 0.3329, 0.0243], ["O", 0.3352, 0.4977, 0.8851], ["O", 0.8511, 0.5293, 0.4535], ["O", 0.7996, 0.294, 0.8469], ["O", 0.2585, 0.1826, 0.7777], ["Ti", 0.6404, 0.7418, 0.8576], ["Ti", 0.7124, 0.3202, 0.7253], ["Ti", 0.8325, 0.6262, 0.0264], ["Ti", 0.2195, 0.2233, 0.1284], ["O", 0.9916, 0.1025, 0.5706], ["O", 0.064, 0.6585, 0.8483], ["Ta", 0.3039, 0.1764, 0.4869], ["O", 0.1088, 0.9855, 0.7537], ["O", 0.1942, 0.2548, 0.9764], ["Ta", 0.2199, 0.6163, 0.8283], ["O", 0.8156, 0.7664, 0.5415], ["Ta", 0.6413, 0.0368, 0.8474], ["O", 0.5833, 0.4191, 0.7521], ["O", 0.9746, 0.6281, 0.6409], ["Ta", 0.3835, 0.8976, 0.9247], ["O", 0.0231, 0.0764, 0.0088], ["O", 0.8085, 0.4962, 0.7058], ["Ti", 0.049, 0.0348, 0.1728], ["N", 0.6005, 0.1231, 0.0018], ["O", 0.2072, 0.0619, 0.1907], ["O", 0.1383, 0.5109, 0.4802], ["O", 0.209, 0.6096, 0.669], ["O", 0.7488, 0.9696, 0.1871], ["O", 0.8612, 0.8204, 0.3123], ["Ti", 0.9401, 0.3288, 0.1838], ["O", 0.3642, 0.1604, 0.3332], ["O", 0.8173, 0.1833, 0.102], ["O", 0.769, 0.3734, 0.2498], ["Ti", 0.2654, 0.439, 0.5518], ["Ti", 0.5059, 0.4671, 0.8823], ["Ta", 0.107, 0.6861, 0.5351], ["N", 0.7273, 0.1516, 0.3367], ["O", 0.2311, 0.0345, 0.5241], ["O", 0.798, 0.0619, 0.8915], ["O", 0.5278, 0.0331, 0.2157], ["O", 0.549, 0.6168, 0.9018], ["Ti", 0.6394, 0.432, 0.166]]}, "run_times": ["r²SCAN and HSE06 on the channel's crystal in our DFT code (4 atoms): 11 s on 16 vCPUs (Intel Xeon).", "melt, quench and vibrations of the glass with PET-MAD, 6 runs (102 atoms): 1,533 to 1,703 s each on 4 vCPUs (AMD EPYC).", "r²SCAN relaxation of the glass in our DFT code, 6 runs (102 atoms): 271 to 496 s each on 16 vCPUs (AMD EPYC, Intel Xeon).", "levels of the glass in our DFT code, once with HSE06 and twice with dielectric-dependent PBE0, 6 runs (102 atoms): 257 to 975 s each on 16 vCPUs (AMD EPYC, Intel Xeon).", "melt and quench of the insulator on the channel with PET-MAD, 10 runs (285 atoms): 601 to 1,487 s each on 16 vCPUs (AMD EPYC, Intel Xeon).", "r²SCAN relaxation of the stack in our DFT code, 10 runs (375 atoms): 484 to 1,054 s each on 16 vCPUs (AMD EPYC, Intel Xeon)."]}